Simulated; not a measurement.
{"formula": "Mg2P2O7", "space_group": "C2/m", "property": "Raman spectrum", "method": {"name": "harmonic modes at Γ, from force constants, Born charges and Raman tensors by perturbation theory in r²SCAN, with Placzek's formula for a powder's areas at 532 nm and 300 K, off resonance", "program": "The DFT code, with our own scripts for the modes, their symmetries and their areas", "known_error": "In our tests on 40 insulators, half of 110 measured Raman lines were met within 1.4%, and nine in ten within 7%; the line of largest area was the one that is measured strongest in 8 of 10 crystals (whose spectra we took from memory), and no efficiency was set against a measured one."}, "notes": ["Strongest means of largest area. Widths aren't calculated, and a narrow line may stand taller.", "Only a few kinds of bond are examined in naming a mode's motion, so it may also stretch others.", "Wavevectors q are in the reciprocal axes of the conventional cell. After ≡ comes the shortest equivalent one.", "The remaining notes are on the crystal's structure and ground state.", "The gap in r²SCAN is typically 20 to 30% too narrow, by our tests."], "values": {"lines_allowed_by_symmetry": 15, "strongest_line_cm-1": 1050, "strongest_line_percent_of_area": 47, "strongest_line_efficiency_1e-9_per_cm_per_sr": 45, "total_efficiency_1e-9_per_cm_per_sr": 97, "lines": [{"frequency_cm-1": 196, "symmetry": "Bg", "area_percent_of_strongest": 1, "kinetic_energy_and_motion": "Mg 91%; stretches Mg–O"}, {"frequency_cm-1": 214, "symmetry": "Bg", "area_percent_of_strongest": 2, "kinetic_energy_and_motion": "O 70%, P 19%; turns P₂O₇ groups"}, {"frequency_cm-1": 248, "symmetry": "Bg", "area_percent_of_strongest": 1, "kinetic_energy_and_motion": "O 49%, Mg 45%"}, {"frequency_cm-1": 253, "symmetry": "Ag", "area_percent_of_strongest": 3, "kinetic_energy_and_motion": "O 56%, P 25%, Mg 19%; turns P₂O₇ groups"}, {"frequency_cm-1": 371, "symmetry": "Ag", "area_percent_of_strongest": 9, "kinetic_energy_and_motion": "Mg 60%, O 35%; stretches Mg–O"}, {"frequency_cm-1": 383, "symmetry": "Bg", "area_percent_of_strongest": 5, "kinetic_energy_and_motion": "O 86%; bends P₂O₇ groups"}, {"frequency_cm-1": 397, "symmetry": "Ag", "area_percent_of_strongest": 14, "kinetic_energy_and_motion": "O 84%; bends P₂O₇ groups"}, {"frequency_cm-1": 414, "symmetry": "Bg", "area_percent_of_strongest": "<1", "kinetic_energy_and_motion": "O 53%, Mg 43%; stretches Mg–O"}, {"frequency_cm-1": 432, "symmetry": "Ag", "area_percent_of_strongest": 18, "kinetic_energy_and_motion": "O 83%; bends P₂O₇ groups"}, {"frequency_cm-1": 551, "symmetry": "Ag", "area_percent_of_strongest": 8, "kinetic_energy_and_motion": "O 60%, P 33%; bends P₂O₇ groups"}, {"frequency_cm-1": 571, "symmetry": "Bg", "area_percent_of_strongest": 7, "kinetic_energy_and_motion": "O 76%, P 21%; bends P₂O₇ groups"}, {"frequency_cm-1": 727, "symmetry": "Ag", "area_percent_of_strongest": 25, "kinetic_energy_and_motion": "P 61%, O 39%; stretches P–O symmetrically"}, {"frequency_cm-1": 1050, "symmetry": "Ag", "area_percent_of_strongest": 100, "kinetic_energy_and_motion": "O 82%, P 18%; stretches P–O symmetrically"}, {"frequency_cm-1": 1122, "symmetry": "Ag", "area_percent_of_strongest": 10, "kinetic_energy_and_motion": "O 61%, P 39%; stretches P–O antisymmetrically"}, {"frequency_cm-1": 1135, "symmetry": "Bg", "area_percent_of_strongest": 9, "kinetic_energy_and_motion": "O 58%, P 42%; stretches P–O antisymmetrically"}], "optical_modes_by_where_symmetry_allows_them": {"Raman": "8Ag + 7Bg", "infrared": "6Au + 9Bu"}, "mean_electronic_permittivity": 2.63}, "structure": {"cell": {"a": 6.462, "b": 8.288, "c": 4.507, "beta": 103.66}, "sites": [["Mg", "4g", 0, 0.3121, 0], ["P", "4i", 0.2198, 0, 0.4065], ["O", "2c", 0, 0, 0.5], ["O", "4i", 0.3811, 0, 0.7131], ["O", "8j", 0.2264, 0.1524, 0.2203]], "relaxed_in": "r²SCAN", "starting_structure": "a calculated one from the Materials Project"}, "ground_state": {"method": "r²SCAN", "program": "dft", "energy_above_hull_meV_per_atom": 0, "magnetic_order": "none"}, "notes_on_the_results": {"notes": ["In the vibration at 1050 cm⁻¹, with the largest move of an atom taken as 0.1 Å, the first-order changes of length include −0.05 to +0.12 Å for P–O (1.52 to 1.57 Å long, and changing most at 1.52) and −0.07 to −0.05 Å for Mg–O (2.05 to 2.24 Å long, and changing most at 2.05).", "For the three strongest lines, the sites with at least 15% of the kinetic energy are: O3 (64%), O2 (18%) and P (18%) in the Ag line at 1050 cm⁻¹; P (61%), O3 (22%) and O2 (17%) in the Ag line at 727 cm⁻¹; O2 (67%) and O3 (16%) in the Ag line at 432 cm⁻¹. An element's sites are numbered in the structure's order.", "Its harmonic spectrum, by frozen waves, has a mode of 28i cm⁻¹ at q = (1, 0, 1/2) ≡ (0, 1, 1/2), so the crystal may distort at 0 K, and all of this is for the undistorted structure."]}, "run_times": {"this_property": ["r²SCAN DFPT Γ-point phonons, permittivity and Born charges with their ground state (11 atoms, 80 k-points, further k-points of its own for the field's response): 13 s on 16 vCPUs (AMD EPYC).", "r²SCAN DFPT Raman tensors and χ⁽²⁾ with their ground state (11 atoms, 36 k-points, 80-point k-mesh for the density and further k-points of its own for the field's response): 20 s on 16 vCPUs (AMD EPYC).", "Together these used 8.8 vCPU-minutes."]}}